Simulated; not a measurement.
{"formula": "Ca3Pt2Au", "space_group": "P4/mmm", "property": "electric field gradients and quadrupole couplings", "method": {"name": "r²SCAN", "program": "dft", "known_error": "In our tests on 74 crystals, 83 quadrupole couplings of various elements lay typically 10% from the measured ones, and within 25% four times in five, though small ones can be far off."}, "notes": ["Spin–orbit coupling is left out, which can move the gradients at and beside Pt and Au. In our tests it moved some heavy elements' by next to nothing, and Bi's in Bi₂Se₃ by over half."], "caution": "Some of these results are doubtful; see the notes after them.", "values": {"sites": null}, "structure": {"cell": {"a": 3.517, "c": 10.55}, "sites": [["Ca", "1a", 0, 0, 0], ["Ca", "2g", 0, 0, 0.3201], ["Pt", "2h", 0.5, 0.5, 0.1624], ["Au", "1d", 0.5, 0.5, 0.5]], "relaxed_in": "r²SCAN", "starting_structure": "a calculated one from the Alexandria database"}, "ground_state": {"method": "r²SCAN", "program": "dft", "energy_above_hull_meV_per_atom": 33, "magnetic_order": "none"}, "notes_on_the_results": {"notes": ["The gradients are for atoms at rest. Vzz is the tensor's principal value of largest size, in 10²¹ V/m², and η its asymmetry. C_Q is the size of eQVzz/h, for ¹⁹⁷Au, which has spin 3/2 and Q = +547 mb (Stone, IAEA, INDC(NDS)-0833, 2021). A site's number counts its element's sites in the structure's order. None is given as a value, since a gradient at Au didn't settle.", "The gradient at Au didn't settle, since its Vzz of about +0.85 changes by 0.28 on a coarser mesh of k-points.", "Vzz at other sites: Ca1 +0.33, Ca2 −0.02, Pt +1.06.", "At another element's site that isn't called unsure, a coarser mesh of k-points may change the gradient by up to a quarter, or by 0.04 × 10²¹ V/m² where it is small."]}, "run_times": {"this_property": ["r²SCAN single point with electric field gradients (6 atoms, 3,240 k-points, 800 eV cutoff): 22 s on 16 vCPUs (AMD EPYC).", "r²SCAN single point with electric field gradients (6 atoms, 1,352 k-points, 800 eV cutoff): 38 s on 4 vCPUs (AMD EPYC).", "Together these used 8.4 vCPU-minutes."]}}